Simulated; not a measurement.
{"formula": "SrIrZnSn", "space_group": "R3m", "property": "Bader charges", "method": {"name": "r²SCAN, with Bader's analysis of the density", "program": "our DFT code", "known_error": "In our tests on over 100 crystals, our DFT code's and VASP's mean charges of an element differed by 0.01 e in the median, and by about 0.3 e at most, in perchlorates, where our DFT code's match a calculation with all the electrons."}, "notes": ["A Bader charge is not an oxidation state: in a salt it's usually smaller, and in an alloy it also counts how the atoms share the space.", "Our own script averages the atoms' charges, and gives any maximum of the density on a bond between two like atoms of a non-metal or metalloid to those atoms.", "Electrons between the atoms, as in an electride, count as an atom's unless the density has a maximum there.", "The values leave out spin–orbit coupling."], "structure": {"cell": {"a": 4.437, "c": 16.996}, "sites": [["Sr", "3a", 0, 0, 0], ["Ir", "3a", 0, 0, 0.1928], ["Zn", "3a", 0, 0, 0.5432], ["Sn", "3a", 0, 0, 0.8043]], "relaxed_in": "r²SCAN", "starting_structure": "a calculated one from the Alexandria database"}, "values": {"mean_charges_e": {"Sr": 1.4, "Ir": -1.48, "Zn": 0.1, "Sn": -0.02}, "mean_basin_volumes_Å3": {"Sr": 20.9, "Ir": 29.5, "Zn": 17.2, "Sn": 29.0}}, "ground_state": {"method": "r²SCAN", "program": "our DFT code", "energy_above_hull_meV_per_atom": 78, "magnetic_order": "none"}, "run_times": {"this_property": ["Our DFT code, r²SCAN single point with Bader charges (4 atoms, 2,560 k-points): 38 s on 4 vCPUs (AMD EPYC)."]}}